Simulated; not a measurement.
{"formula": "Ba3Ag2In3", "space_group": "Cmcm", "property": "orbital make-up of the electronic states", "method": {"name": "r²SCAN, with Löwdin's projections of the states", "program": "our DFT code", "known_error": "In our tests on 61 crystals, our DFT code and VASP agreed within 0.05 eV on a centre and 1 point on a share nine times in ten, but another choice of orbitals often changes a share by 10 to 60% of itself, and typically moves a centre by 0.1 eV, or by 0.3 for an early metal's d and 0.7 for a metal's p."}, "notes": ["Our DFT code projects the states on free atoms' orbitals, made orthogonal by Löwdin's method, and our own script averages over energy, so counts and shares are approximate.", "A shell's centre is the mean energy of the middle 80% of its filled states, over all its element's atoms, and its marks are the means around their 10% and 90% points. Its count includes its share of the bonds, so a formally empty shell has one too.", "Energies are from the Fermi level, and states are counted down to −12 eV, or −17 for Ba 5p, In 5s and In 5p. A shell may have gaps between its marks, so its centre is a mean and needn't be a level. Weight in a distant band can pull a mark far out, and the centre too.", "Densities of states are of both spins, and are converged to about 5%, except beside narrow peaks and in dips. Those at the Fermi level are averaged over about 0.1 eV, so beside a steep edge they take in its tail.", "The rest of the states lies in shells that aren't named, such as most elements' outer s, or in no orbital, as between the atoms. Most metals' empty p shells aren't projected on, so their neighbours' counts and shares take in part of that weight.", "The empty d shell of Ba is projected on for the shares, and not for the counts.", "The d shell of Ba is wide enough to take in part of the neighbours' states, so its weight at the Fermi level can be too high.", "These states are calculated without spin–orbit coupling, which would split Ba 5p and In 5p."], "values": {"filled_shells": {"Ba 5p": {"electrons_per_atom": 6.0, "centre_eV": -14.0, "lower_mark_eV": -14.3, "upper_mark_eV": -13.8}, "Ag 4d": {"electrons_per_atom": 9.8, "centre_eV": -4.75, "lower_mark_eV": -5.2, "upper_mark_eV": -4.3}, "In 5s": {"electrons_per_atom": 1.6, "centre_eV": -5.21, "lower_mark_eV": -6.6, "upper_mark_eV": -2.2}, "In 5p": {"electrons_per_atom": 2.8, "centre_eV": -1.41, "lower_mark_eV": -5.6, "upper_mark_eV": -0.2}}, "states_at_the_fermi_level_per_eV_per_atom": 0.83, "mean_states_per_eV_per_atom_in_ranges_from_the_fermi_level": {"−1.5 to 0 eV": 0.62, "−0.3 to 0 eV": 0.82, "0 to 0.3 eV": 0.8, "0 to 1.5 eV": 0.63}, "shares_at_the_fermi_level_percent": {"In 5p": 54, "Ba 5d": 33, "In 5s": 2, "Ag 4d": 2, "the rest": 9}, "states_at_the_fermi_level_per_eV_per_atom_of_its_element": {"Ba 5d": 0.73, "Ag 4d": 0.067, "In 5s": 0.049, "In 5p": 1.2}}, "structure": {"cell": {"a": 5.187, "b": 11.561, "c": 17.458}, "sites": [["Ba", "4c", 0, 0.1109, 0.25], ["Ba", "8f", 0, 0.4092, 0.1075], ["Ag", "8f", 0, 0.2933, 0.598], ["In", "4c", 0, 0.8085, 0.25], ["In", "8f", 0, 0.1243, 0.0373]], "relaxed_in": "r²SCAN", "starting_structure": "a calculated one from the Alexandria database"}, "ground_state": {"method": "r²SCAN", "program": "our DFT code", "energy_above_hull_meV_per_atom": 72, "magnetic_order": "none"}, "notes_on_the_results": {"notes": ["Within 1.5 eV of the Fermi level the density of states, per eV and atom and averaged over about 0.1 eV, is highest (1.23) at +1.40 eV. Within 1.5 eV of the Fermi level it is lowest (0.21) at +1.00 eV."]}, "run_times": {"this_property": ["Our DFT code, r²SCAN single point with density of states, 2 runs (16 atoms, 192 k-points, 784-point k-mesh for the density of states): 76 to 83 s each on 16 vCPUs (AMD EPYC).", "Of these, the runs added for the analysis of the shells (methods run: r²SCAN) used 22 vCPU-minutes.", "Of these, the runs added for the analysis of the Fermi level (methods run: r²SCAN) used 20 vCPU-minutes.", "A calculation may also rest on runs that weren't added for it."]}}